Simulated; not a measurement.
{"material": "amorphous Ba₀.₉Lu₀.₁O₁.₀₅ on 4H-SiC", "family": "amorphous insulators on GaN and silicon carbide", "design": {"channel": "4H-SiC", "host": "Ba", "guest": "Lu", "share": 0.1, "nitrogen": 0}, "what": "one periodic stack of partly crystallised Ba₀.₉Lu₀.₁O₁.₀₅ and 4H-SiC(0001), with two interfaces", "formula": "Ba37Lu4C120H24O55Si120", "method": "Quenched from the melt with the learned potential PET-MAD, and partly relaxed in r²SCAN with the channel's inner planes held. The barriers use this stack's line-up, HSE06 edges for the channel, and dielectric-dependent PBE0 edges for the vibrating glass. The channel is two mirrored halves, whose backs are capped with hydrogen and face each other across a gap.", "check_against_measurements": {"summary": "Barriers for holes were compared with 18 photoemission values from three groups, mostly of simple oxides on GaN. A change of insulator within one group's values was 0.63 eV off, against 1.03 eV for predicting no change, but among the metal oxides alone it was hardly better than predicting no change. Barriers for electrons failed the same check (1.6 eV off, no better than no change), and oxynitrides, the interface's own dipole and the other properties are unchecked.", "properties": {"barrier for holes": {"bar": "missed, with an error in a change of 0.63 eV, where 0.5 was allowed and predicting no change gives 1.03", "least_change_taken_as_resolved": "0.65 eV"}}, "failed": {"barrier for electrons": "an error in a change of 1.63 eV, against a bar of 0.50 and 1.60 for predicting no change"}}, "known_limit": "Against 12 measured cases on GaN and SiC, ten of this method's conduction edges were within about 0.8 eV, as often high as low. MgO's was about 3 eV too low, and that of an oxide of Al and Ti 1.5 eV too high. So a change in the barrier for electrons between insulators was no better than predicting none.", "caveats": ["By our own rule, a cell is partly crystallised if its cations' strongest Bragg peak is over half a perfect crystal's. Glassy ones have 0.15 to 0.4 of it, and some lie between.", "The hybrid's gaps of these glasses can miss those of real films by about 2 eV either way. Silica's is 9.9 eV against a measured 8.9 (Afanas'ev and Stesmans, 2000), and MgO's barriers on GaN are 2.3 eV for holes and 0.1 for electrons, against a measured 1.2 and 2.8 (Supardan and colleagues, 2019)."], "quench_ps": 13.8, "partly_crystallised": true, "strongest_bragg_peak_of_the_cations": 0.705, "barriers_ev": {"electrons": -0.707, "holes": 1.258}, "r2scan_gap_at_one_k_point_ev": 1.136, "largest_force_left_ev_angstrom": 0.108, "structure_from_learned_potential": {"lattice_angstrom": [[9.228, 5.328, 0.0], [-9.228, 5.328, 0.0], [0.0, 0.0, 53.948]], "sites_fractional": [["Si", 0.0007, 0.5053, 0.5003], ["Si", 0.1652, 0.8376, 0.5094], ["Si", 0.0027, 0.005, 0.5092], ["Si", 0.1702, 0.3365, 0.4995], ["Si", 0.3175, 0.6555, 0.5091], ["Si", 0.3388, 0.1779, 0.51], ["Si", 0.5005, 0.508, 0.5091], ["Si", 0.6685, 0.8377, 0.51], ["Si", 0.4982, 0.9985, 0.511], ["Si", 0.668, 0.3316, 0.5098], ["Si", 0.8334, 0.6698, 0.5105], ["Si", 0.8414, 0.1719, 0.5092], ["C", 0.1656, 0.6725, 0.4952], ["C", 0.3342, 0.0054, 0.498], ["C", 0.1688, 0.1688, 0.4959], ["C", 0.3345, 0.5029, 0.495], ["C", 0.493, 0.8278, 0.4985], ["C", 0.5046, 0.34, 0.4973], ["C", 0.669, 0.6708, 0.4972], ["C", 0.836, 0.0043, 0.497], ["C", 0.6688, 0.1655, 0.4978], ["C", 0.8316, 0.5011, 0.4968], ["C", 0.9991, 0.8359, 0.4973], ["C", 0.0027, 0.3383, 0.495], ["Si", 0.1676, 0.6692, 0.4604], ["Si", 0.334, 0.0015, 0.4625], ["Si", 0.1673, 0.1658, 0.4606], ["Si", 0.3352, 0.5017, 0.4602], ["Si", 0.4988, 0.8326, 0.4626], ["Si", 0.5011, 0.3341, 0.4621], ["Si", 0.6677, 0.6679, 0.4622], ["Si", 0.8327, 0.9997, 0.462], ["Si", 0.6658, 0.1651, 0.4623], ["Si", 0.8319, 0.5005, 0.461], ["Si", 0.9991, 0.8338, 0.4621], ["Si", 0.9993, 0.3331, 0.4596], ["C", 0.1667, 0.5, 0.4497], ["C", 0.3333, 0.8333, 0.4497], ["C", 0.1667, 1.0, 0.4497], ["C", 0.3333, 0.3333, 0.4497], ["C", 0.5, 0.6667, 0.4497], ["C", 0.5, 0.1667, 0.4497], ["C", 0.6667, 0.5, 0.4497], ["C", 0.8333, 0.8333, 0.4497], ["C", 0.6667, 1.0, 0.4497], ["C", 0.8333, 0.3333, 0.4497], ["C", 0.0, 0.6667, 0.4497], ["C", 0.0, 0.1667, 0.4497], ["Si", 0.1667, 0.5, 0.4146], ["Si", 0.3333, 0.8333, 0.4146], ["Si", 0.1667, 1.0, 0.4146], ["Si", 0.3333, 0.3333, 0.4146], ["Si", 0.5, 0.6667, 0.4146], ["Si", 0.5, 0.1667, 0.4146], ["Si", 0.6667, 0.5, 0.4146], ["Si", 0.8333, 0.8333, 0.4146], ["Si", 0.6667, 1.0, 0.4146], ["Si", 0.8333, 0.3333, 0.4146], ["Si", 0.0, 0.6667, 0.4146], ["Si", 0.0, 0.1667, 0.4146], ["C", 0.1667, 0.6667, 0.4029], ["C", 0.3333, 0.0, 0.4029], ["C", 0.1667, 0.1667, 0.4029], ["C", 0.3333, 0.5, 0.4029], ["C", 0.5, 0.8333, 0.4029], ["C", 0.5, 0.3333, 0.4029], ["C", 0.6667, 0.6667, 0.4029], ["C", 0.8333, 0.0, 0.4029], ["C", 0.6667, 0.1667, 0.4029], ["C", 0.8333, 0.5, 0.4029], ["C", 0.0, 0.8333, 0.4029], ["C", 0.0, 0.3333, 0.4029], ["Si", 0.1667, 0.6667, 0.3679], ["Si", 0.3333, 0.0, 0.3679], ["Si", 0.1667, 0.1667, 0.3679], ["Si", 0.3333, 0.5, 0.3679], ["Si", 0.5, 0.8333, 0.3679], ["Si", 0.5, 0.3333, 0.3679], ["Si", 0.6667, 0.6667, 0.3679], ["Si", 0.8333, 0.0, 0.3679], ["Si", 0.6667, 0.1667, 0.3679], ["Si", 0.8333, 0.5, 0.3679], ["Si", 0.0, 0.8333, 0.3679], ["Si", 0.0, 0.3333, 0.3679], ["C", 1.0, 0.5, 0.3564], ["C", 0.1667, 0.8333, 0.3564], ["C", 0.0, 0.0, 0.3564], ["C", 0.1667, 0.3333, 0.3564], ["C", 0.3333, 0.6667, 0.3564], ["C", 0.3333, 0.1667, 0.3564], ["C", 0.5, 0.5, 0.3564], ["C", 0.6667, 0.8333, 0.3564], ["C", 0.5, 1.0, 0.3564], ["C", 0.6667, 0.3333, 0.3564], ["C", 0.8333, 0.6667, 0.3564], ["C", 0.8333, 0.1667, 0.3564], ["Si", 1.0, 0.5, 0.3213], ["Si", 0.1667, 0.8333, 0.3213], ["Si", 0.0, 0.0, 0.3213], ["Si", 0.1667, 0.3333, 0.3213], ["Si", 0.3333, 0.6667, 0.3213], ["Si", 0.3333, 0.1667, 0.3213], ["Si", 0.5, 0.5, 0.3213], ["Si", 0.6667, 0.8333, 0.3213], ["Si", 0.5, 1.0, 0.3213], ["Si", 0.6667, 0.3333, 0.3213], ["Si", 0.8333, 0.6667, 0.3213], ["Si", 0.8333, 0.1667, 0.3213], ["C", 0.1667, 0.6667, 0.3096], ["C", 0.3333, 0.0, 0.3096], ["C", 0.1667, 0.1667, 0.3096], ["C", 0.3333, 0.5, 0.3096], ["C", 0.5, 0.8333, 0.3096], ["C", 0.5, 0.3333, 0.3096], ["C", 0.6667, 0.6667, 0.3096], ["C", 0.8333, 0.0, 0.3096], ["C", 0.6667, 0.1667, 0.3096], ["C", 0.8333, 0.5, 0.3096], ["C", 0.0, 0.8333, 0.3096], ["C", 0.0, 0.3333, 0.3096], ["H", 0.1667, 0.6667, 0.2898], ["H", 0.3333, 0.0, 0.2898], ["H", 0.1667, 0.1667, 0.2898], ["H", 0.3333, 0.5, 0.2898], ["H", 0.5, 0.8333, 0.2898], ["H", 0.5, 0.3333, 0.2898], ["H", 0.6667, 0.6667, 0.2898], ["H", 0.8333, 0.0, 0.2898], ["H", 0.6667, 0.1667, 0.2898], ["H", 0.8333, 0.5, 0.2898], ["H", 0.0, 0.8333, 0.2898], ["H", 0.0, 0.3333, 0.2898], ["Si", 0.9994, 0.5, 0.9973], ["Si", 0.163, 0.8309, 0.0081], ["Si", 0.0089, 0.9976, 0.9988], ["Si", 0.1647, 0.3338, 0.9987], ["Si", 0.3383, 0.6746, 0.9981], ["Si", 0.3319, 0.1697, 0.0092], ["Si", 0.4956, 0.5031, 0.9977], ["Si", 0.6714, 0.8365, 0.9966], ["Si", 0.4973, 0.0055, 0.9987], ["Si", 0.6661, 0.3335, 0.9991], ["Si", 0.8297, 0.6613, 0.9983], ["Si", 0.8319, 0.1691, 0.9967], ["C", 0.1678, 0.6664, 0.0113], ["C", 0.3304, 0.0001, 0.013], ["C", 0.1648, 0.1679, 0.0126], ["C", 0.3311, 0.503, 0.0107], ["C", 0.5039, 0.8396, 0.0103], ["C", 0.4997, 0.3363, 0.0117], ["C", 0.6651, 0.6667, 0.0103], ["C", 0.8397, 0.0026, 0.0093], ["C", 0.6652, 0.1669, 0.0109], ["C", 0.8336, 0.4989, 0.011], ["C", 0.996, 0.8294, 0.0124], ["C", 0.9987, 0.3344, 0.0104], ["Si", 0.1664, 0.6648, 0.047], ["Si", 0.3339, 0.9997, 0.0485], ["Si", 0.1648, 0.1674, 0.0477], ["Si", 0.3334, 0.5015, 0.0458], ["Si", 0.5021, 0.8346, 0.0456], ["Si", 0.5014, 0.3357, 0.0473], ["Si", 0.6659, 0.6668, 0.0456], ["Si", 0.834, 0.0005, 0.0452], ["Si", 0.6678, 0.1666, 0.0459], ["Si", 0.8335, 0.4992, 0.0459], ["Si", 0.9974, 0.8321, 0.0475], ["Si", 0.9989, 0.3335, 0.0456], ["C", 0.1667, 0.5, 0.0582], ["C", 0.3333, 0.8333, 0.0582], ["C", 0.1667, 1.0, 0.0582], ["C", 0.3333, 0.3333, 0.0582], ["C", 0.5, 0.6667, 0.0582], ["C", 0.5, 0.1667, 0.0582], ["C", 0.6667, 0.5, 0.0582], ["C", 0.8333, 0.8333, 0.0582], ["C", 0.6667, 1.0, 0.0582], ["C", 0.8333, 0.3333, 0.0582], ["C", 0.0, 0.6667, 0.0582], ["C", 0.0, 0.1667, 0.0582], ["Si", 0.1667, 0.5, 0.0933], ["Si", 0.3333, 0.8333, 0.0933], ["Si", 0.1667, 1.0, 0.0933], ["Si", 0.3333, 0.3333, 0.0933], ["Si", 0.5, 0.6667, 0.0933], ["Si", 0.5, 0.1667, 0.0933], ["Si", 0.6667, 0.5, 0.0933], ["Si", 0.8333, 0.8333, 0.0933], ["Si", 0.6667, 1.0, 0.0933], ["Si", 0.8333, 0.3333, 0.0933], ["Si", 0.0, 0.6667, 0.0933], ["Si", 0.0, 0.1667, 0.0933], ["C", 0.1667, 0.6667, 0.105], ["C", 0.3333, 0.0, 0.105], ["C", 0.1667, 0.1667, 0.105], ["C", 0.3333, 0.5, 0.105], ["C", 0.5, 0.8333, 0.105], ["C", 0.5, 0.3333, 0.105], ["C", 0.6667, 0.6667, 0.105], ["C", 0.8333, 0.0, 0.105], ["C", 0.6667, 0.1667, 0.105], ["C", 0.8333, 0.5, 0.105], ["C", 0.0, 0.8333, 0.105], ["C", 0.0, 0.3333, 0.105], ["Si", 0.1667, 0.6667, 0.14], ["Si", 0.3333, 0.0, 0.14], ["Si", 0.1667, 0.1667, 0.14], ["Si", 0.3333, 0.5, 0.14], ["Si", 0.5, 0.8333, 0.14], ["Si", 0.5, 0.3333, 0.14], ["Si", 0.6667, 0.6667, 0.14], ["Si", 0.8333, 0.0, 0.14], ["Si", 0.6667, 0.1667, 0.14], ["Si", 0.8333, 0.5, 0.14], ["Si", 0.0, 0.8333, 0.14], ["Si", 0.0, 0.3333, 0.14], ["C", 1.0, 0.5, 0.1516], ["C", 0.1667, 0.8333, 0.1516], ["C", 0.0, 0.0, 0.1516], ["C", 0.1667, 0.3333, 0.1516], ["C", 0.3333, 0.6667, 0.1516], ["C", 0.3333, 0.1667, 0.1516], ["C", 0.5, 0.5, 0.1516], ["C", 0.6667, 0.8333, 0.1516], ["C", 0.5, 1.0, 0.1516], ["C", 0.6667, 0.3333, 0.1516], ["C", 0.8333, 0.6667, 0.1516], ["C", 0.8333, 0.1667, 0.1516], ["Si", 1.0, 0.5, 0.1867], ["Si", 0.1667, 0.8333, 0.1867], ["Si", 0.0, 0.0, 0.1867], ["Si", 0.1667, 0.3333, 0.1867], ["Si", 0.3333, 0.6667, 0.1867], ["Si", 0.3333, 0.1667, 0.1867], ["Si", 0.5, 0.5, 0.1867], ["Si", 0.6667, 0.8333, 0.1867], ["Si", 0.5, 1.0, 0.1867], ["Si", 0.6667, 0.3333, 0.1867], ["Si", 0.8333, 0.6667, 0.1867], ["Si", 0.8333, 0.1667, 0.1867], ["C", 0.1667, 0.6667, 0.1984], ["C", 0.3333, 0.0, 0.1984], ["C", 0.1667, 0.1667, 0.1984], ["C", 0.3333, 0.5, 0.1984], ["C", 0.5, 0.8333, 0.1984], ["C", 0.5, 0.3333, 0.1984], ["C", 0.6667, 0.6667, 0.1984], ["C", 0.8333, 0.0, 0.1984], ["C", 0.6667, 0.1667, 0.1984], ["C", 0.8333, 0.5, 0.1984], ["C", 0.0, 0.8333, 0.1984], ["C", 0.0, 0.3333, 0.1984], ["H", 0.1667, 0.6667, 0.2182], ["H", 0.3333, 0.0, 0.2182], ["H", 0.1667, 0.1667, 0.2182], ["H", 0.3333, 0.5, 0.2182], ["H", 0.5, 0.8333, 0.2182], ["H", 0.5, 0.3333, 0.2182], ["H", 0.6667, 0.6667, 0.2182], ["H", 0.8333, 0.0, 0.2182], ["H", 0.6667, 0.1667, 0.2182], ["H", 0.8333, 0.5, 0.2182], ["H", 0.0, 0.8333, 0.2182], ["H", 0.0, 0.3333, 0.2182], ["Ba", 0.6748, 0.5843, 0.7386], ["O", 0.6828, 0.3359, 0.5395], ["Ba", 0.799, 0.3929, 0.9344], ["Ba", 0.8682, 0.8663, 0.571], ["Ba", 0.3831, 0.5194, 0.6265], ["O", 0.1616, 0.3086, 0.9693], ["Ba", 0.0231, 0.5954, 0.5665], ["Lu", 0.6453, 0.7341, 0.6807], ["O", 0.4156, 0.3674, 0.7458], ["Ba", 0.3892, 0.3425, 0.6971], ["O", 0.8613, 0.807, 0.8382], ["O", 0.1689, 0.3461, 0.6623], ["Ba", 0.3772, 0.7696, 0.8721], ["O", 0.337, 0.2022, 0.5394], ["Ba", 0.0002, 0.7568, 0.8707], ["O", 0.4956, 0.0079, 0.6043], ["O", 0.0893, 0.0649, 0.717], ["Ba", 0.7178, 0.1713, 0.571], ["O", 0.3189, 0.8478, 0.7194], ["O", 0.7629, 0.2583, 0.6632], ["O", 0.9851, 0.6008, 0.6594], ["Ba", 0.5083, 0.8896, 0.9378], ["Lu", 0.784, 0.4523, 0.6823], ["Ba", 0.6522, 0.7504, 0.8132], ["O", 0.5599, 0.3633, 0.9169], ["O", 0.2859, 0.821, 0.9109], ["O", 0.4709, 0.6142, 0.7072], ["Ba", 0.8089, 0.3184, 0.7395], ["Ba", 0.8353, 0.6645, 0.6272], ["O", 0.3505, 0.2847, 0.6028], ["O", 0.1594, 0.8192, 0.539], ["O", 0.4781, 0.5244, 0.5381], ["Ba", 0.2174, 0.5815, 0.6908], ["O", 0.4986, 0.8466, 0.8262], ["O", 0.5071, 0.7941, 0.6606], ["O", 0.6797, 0.851, 0.5396], ["O", 0.8907, 0.5775, 0.7153], ["Ba", 0.976, 0.1061, 0.9401], ["O", 0.2062, 0.259, 0.9158], ["O", 0.6463, 0.334, 0.9699], ["O", 0.0551, 0.9924, 0.9703], ["O", 0.0763, 0.1086, 0.7707], ["Ba", 0.4019, 0.3759, 0.8865], ["Ba", 0.2555, 0.8105, 0.6298], ["Ba", 0.4559, 0.7466, 0.5675], ["Ba", 0.1268, 0.6976, 0.749], ["O", 0.7855, 0.8079, 0.7695], ["O", 0.4472, 0.6179, 0.9021], ["O", 0.8455, 0.6688, 0.9689], ["Ba", 0.124, 0.1016, 0.6305], ["Ba", 0.503, 0.0391, 0.687], ["Ba", 0.9713, 0.3824, 0.6287], ["Lu", 0.3091, 0.7911, 0.8074], ["Ba", 0.2938, 0.0986, 0.7488], ["Ba", 0.2393, 0.5016, 0.9353], ["Ba", 0.5353, 0.2297, 0.6288], ["O", 0.4962, 0.9953, 0.541], ["O", 0.8256, 0.1751, 0.9669], ["O", 0.9465, 0.145, 0.5994], ["O", 0.4595, 0.0168, 0.9701], ["O", 0.7829, 0.8228, 0.7127], ["O", 0.7918, 0.4277, 0.5995], ["O", 0.2566, 0.6028, 0.5371], ["Ba", 0.9444, 0.1576, 0.6893], ["O", 0.2156, 0.5834, 0.602], ["Ba", 0.1471, 0.2798, 0.5633], ["O", 0.7736, 0.0758, 0.7339], ["O", 0.4818, 0.489, 0.9681], ["O", 0.0714, 0.4218, 0.7269], ["O", 0.9055, 0.6559, 0.9133], ["O", 0.834, 0.6587, 0.5403], ["O", 0.1779, 0.7459, 0.8391], ["Ba", 0.5212, 0.8152, 0.7414], ["O", 0.6117, 0.2967, 0.7071], ["O", 0.8523, 0.8956, 0.6584], ["O", 0.3359, 0.6908, 0.9686], ["Ba", 0.3865, 0.2295, 0.9497], ["O", 0.6756, 0.8393, 0.9667], ["Ba", 0.0207, 0.8397, 0.6907], ["Ba", 0.2118, 0.3888, 0.7621], ["Ba", 0.6701, 0.6398, 0.9337], ["O", 0.0138, 0.5152, 0.9676], ["O", 0.0735, 0.8477, 0.6023], ["Ba", 0.0971, 0.7772, 0.9451], ["Lu", 0.9062, 0.987, 0.7443], ["O", 0.0275, 0.0291, 0.5386], ["O", 0.24, 0.9048, 0.7832], ["O", 0.3216, 0.0519, 0.6574], ["O", 0.6495, 0.5389, 0.6679], ["O", 0.3059, 0.6596, 0.7765], ["Ba", 0.5844, 0.4458, 0.5701], ["Ba", 0.3012, 0.0151, 0.5706], ["O", 0.6257, 0.7043, 0.6014], ["Ba", 0.0466, 0.9348, 0.8055], ["Ba", 0.6904, 0.9429, 0.6262], ["O", 0.8918, 0.2103, 0.5378]]}, "structure_after_r2scan": {"lattice_angstrom": [[9.228, 5.328, 0.0], [-9.228, 5.328, 0.0], [0.0, 0.0, 53.948]], "sites_fractional": [["Si", 0.0011, 0.5031, 0.4997], ["Si", 0.163, 0.8333, 0.5091], ["Si", 0.001, 0.0004, 0.5093], ["Si", 0.17, 0.3353, 0.4998], ["Si", 0.3181, 0.6544, 0.5089], ["Si", 0.3383, 0.1736, 0.5102], ["Si", 0.5006, 0.5047, 0.5094], ["Si", 0.6685, 0.8363, 0.5103], ["Si", 0.4967, 0.9952, 0.5106], ["Si", 0.6694, 0.3287, 0.5098], ["Si", 0.8321, 0.666, 0.5099], ["Si", 0.8427, 0.1706, 0.509], ["C", 0.166, 0.6704, 0.495], ["C", 0.3328, 0.0022, 0.498], ["C", 0.1682, 0.1671, 0.4965], ["C", 0.335, 0.501, 0.4952], ["C", 0.494, 0.8267, 0.4984], ["C", 0.5047, 0.3371, 0.4977], ["C", 0.668, 0.6691, 0.4974], ["C", 0.8356, 0.002, 0.497], ["C", 0.6685, 0.1627, 0.4978], ["C", 0.8318, 0.4986, 0.4966], ["C", 0.998, 0.833, 0.497], ["C", 0.0025, 0.3363, 0.4945], ["Si", 0.1675, 0.6689, 0.4603], ["Si", 0.3337, 0.001, 0.4625], ["Si", 0.1673, 0.1658, 0.4609], ["Si", 0.3352, 0.501, 0.4603], ["Si", 0.4989, 0.8319, 0.4627], ["Si", 0.5013, 0.3335, 0.4624], ["Si", 0.6675, 0.6677, 0.4623], ["Si", 0.8324, 0.999, 0.4621], ["Si", 0.6657, 0.1643, 0.4624], ["Si", 0.8321, 0.5002, 0.4609], ["Si", 0.9987, 0.8333, 0.4621], ["Si", 0.9993, 0.3328, 0.4593], ["C", 0.1667, 0.5, 0.4497], ["C", 0.3333, 0.8333, 0.4497], ["C", 0.1667, 1.0, 0.4497], ["C", 0.3333, 0.3333, 0.4497], ["C", 0.5, 0.6667, 0.4497], ["C", 0.5, 0.1667, 0.4497], ["C", 0.6667, 0.5, 0.4497], ["C", 0.8333, 0.8333, 0.4497], ["C", 0.6667, 1.0, 0.4497], ["C", 0.8333, 0.3333, 0.4497], ["C", 0.0, 0.6667, 0.4497], ["C", 0.0, 0.1667, 0.4497], ["Si", 0.1667, 0.5, 0.4146], ["Si", 0.3333, 0.8333, 0.4146], ["Si", 0.1667, 1.0, 0.4146], ["Si", 0.3333, 0.3333, 0.4146], ["Si", 0.5, 0.6667, 0.4146], ["Si", 0.5, 0.1667, 0.4146], ["Si", 0.6667, 0.5, 0.4146], ["Si", 0.8333, 0.8333, 0.4146], ["Si", 0.6667, 1.0, 0.4146], ["Si", 0.8333, 0.3333, 0.4146], ["Si", 0.0, 0.6667, 0.4146], ["Si", 0.0, 0.1667, 0.4146], ["C", 0.1667, 0.6667, 0.4029], ["C", 0.3333, 0.0, 0.4029], ["C", 0.1667, 0.1667, 0.4029], ["C", 0.3333, 0.5, 0.4029], ["C", 0.5, 0.8333, 0.4029], ["C", 0.5, 0.3333, 0.4029], ["C", 0.6667, 0.6667, 0.4029], ["C", 0.8333, 0.0, 0.4029], ["C", 0.6667, 0.1667, 0.4029], ["C", 0.8333, 0.5, 0.4029], ["C", 0.0, 0.8333, 0.4029], ["C", 0.0, 0.3333, 0.4029], ["Si", 0.1667, 0.6667, 0.3679], ["Si", 0.3333, 0.0, 0.3679], ["Si", 0.1667, 0.1667, 0.3679], ["Si", 0.3333, 0.5, 0.3679], ["Si", 0.5, 0.8333, 0.3679], ["Si", 0.5, 0.3333, 0.3679], ["Si", 0.6667, 0.6667, 0.3679], ["Si", 0.8333, 0.0, 0.3679], ["Si", 0.6667, 0.1667, 0.3679], ["Si", 0.8333, 0.5, 0.3679], ["Si", 0.0, 0.8333, 0.3679], ["Si", 0.0, 0.3333, 0.3679], ["C", 1.0, 0.5, 0.3564], ["C", 0.1667, 0.8333, 0.3564], ["C", 0.0, 0.0, 0.3564], ["C", 0.1667, 0.3333, 0.3564], ["C", 0.3333, 0.6667, 0.3564], ["C", 0.3333, 0.1667, 0.3564], ["C", 0.5, 0.5, 0.3564], ["C", 0.6667, 0.8333, 0.3564], ["C", 0.5, 1.0, 0.3564], ["C", 0.6667, 0.3333, 0.3564], ["C", 0.8333, 0.6667, 0.3564], ["C", 0.8333, 0.1667, 0.3564], ["Si", 1.0, 0.5, 0.3213], ["Si", 0.1667, 0.8333, 0.3213], ["Si", 0.0, 0.0, 0.3213], ["Si", 0.1667, 0.3333, 0.3213], ["Si", 0.3333, 0.6667, 0.3213], ["Si", 0.3333, 0.1667, 0.3213], ["Si", 0.5, 0.5, 0.3213], ["Si", 0.6667, 0.8333, 0.3213], ["Si", 0.5, 1.0, 0.3213], ["Si", 0.6667, 0.3333, 0.3213], ["Si", 0.8333, 0.6667, 0.3213], ["Si", 0.8333, 0.1667, 0.3213], ["C", 0.1667, 0.6667, 0.3096], ["C", 0.3333, 0.0, 0.3096], ["C", 0.1667, 0.1667, 0.3096], ["C", 0.3333, 0.5, 0.3096], ["C", 0.5, 0.8333, 0.3096], ["C", 0.5, 0.3333, 0.3096], ["C", 0.6667, 0.6667, 0.3096], ["C", 0.8333, 0.0, 0.3096], ["C", 0.6667, 0.1667, 0.3096], ["C", 0.8333, 0.5, 0.3096], ["C", 0.0, 0.8333, 0.3096], ["C", 0.0, 0.3333, 0.3096], ["H", 0.1667, 0.6667, 0.2898], ["H", 0.3333, 0.0, 0.2898], ["H", 0.1667, 0.1667, 0.2898], ["H", 0.3333, 0.5, 0.2898], ["H", 0.5, 0.8333, 0.2898], ["H", 0.5, 0.3333, 0.2898], ["H", 0.6667, 0.6667, 0.2898], ["H", 0.8333, 0.0, 0.2898], ["H", 0.6667, 0.1667, 0.2898], ["H", 0.8333, 0.5, 0.2898], ["H", 0.0, 0.8333, 0.2898], ["H", 0.0, 0.3333, 0.2898], ["Si", 0.9979, 0.4973, 0.9978], ["Si", 0.1629, 0.8309, 0.0079], ["Si", 0.0103, 0.9968, 0.9991], ["Si", 0.1634, 0.3319, 0.9989], ["Si", 0.3368, 0.6726, 0.9983], ["Si", 0.3315, 0.1684, 0.009], ["Si", 0.4948, 0.5011, 0.9979], ["Si", 0.6712, 0.8337, 0.9967], ["Si", 0.4977, 0.0041, 0.9989], ["Si", 0.6667, 0.3339, 0.9993], ["Si", 0.8317, 0.6622, 0.9986], ["Si", 0.8311, 0.1665, 0.9972], ["C", 0.1666, 0.6655, 0.0112], ["C", 0.331, 0.9994, 0.0131], ["C", 0.1651, 0.1675, 0.0128], ["C", 0.3304, 0.5018, 0.0106], ["C", 0.5038, 0.838, 0.0101], ["C", 0.4995, 0.3355, 0.0118], ["C", 0.6651, 0.665, 0.0102], ["C", 0.8392, 0.0006, 0.0092], ["C", 0.6653, 0.1664, 0.011], ["C", 0.8337, 0.4986, 0.0112], ["C", 0.9962, 0.829, 0.0128], ["C", 0.9978, 0.3322, 0.0106], ["Si", 0.1659, 0.6649, 0.0469], ["Si", 0.3338, 0.9996, 0.0485], ["Si", 0.1652, 0.1674, 0.0476], ["Si", 0.3332, 0.5012, 0.0457], ["Si", 0.5023, 0.8343, 0.0455], ["Si", 0.5008, 0.3352, 0.0472], ["Si", 0.6657, 0.6662, 0.0455], ["Si", 0.8342, 0.0001, 0.0451], ["Si", 0.6677, 0.1663, 0.0459], ["Si", 0.8333, 0.4989, 0.0459], ["Si", 0.9975, 0.8317, 0.0475], ["Si", 0.9987, 0.3331, 0.0456], ["C", 0.1667, 0.5, 0.0582], ["C", 0.3333, 0.8333, 0.0582], ["C", 0.1667, 1.0, 0.0582], ["C", 0.3333, 0.3333, 0.0582], ["C", 0.5, 0.6667, 0.0582], ["C", 0.5, 0.1667, 0.0582], ["C", 0.6667, 0.5, 0.0582], ["C", 0.8333, 0.8333, 0.0582], ["C", 0.6667, 1.0, 0.0582], ["C", 0.8333, 0.3333, 0.0582], ["C", 0.0, 0.6667, 0.0582], ["C", 0.0, 0.1667, 0.0582], ["Si", 0.1667, 0.5, 0.0933], ["Si", 0.3333, 0.8333, 0.0933], ["Si", 0.1667, 1.0, 0.0933], ["Si", 0.3333, 0.3333, 0.0933], ["Si", 0.5, 0.6667, 0.0933], ["Si", 0.5, 0.1667, 0.0933], ["Si", 0.6667, 0.5, 0.0933], ["Si", 0.8333, 0.8333, 0.0933], ["Si", 0.6667, 1.0, 0.0933], ["Si", 0.8333, 0.3333, 0.0933], ["Si", 0.0, 0.6667, 0.0933], ["Si", 0.0, 0.1667, 0.0933], ["C", 0.1667, 0.6667, 0.105], ["C", 0.3333, 0.0, 0.105], ["C", 0.1667, 0.1667, 0.105], ["C", 0.3333, 0.5, 0.105], ["C", 0.5, 0.8333, 0.105], ["C", 0.5, 0.3333, 0.105], ["C", 0.6667, 0.6667, 0.105], ["C", 0.8333, 0.0, 0.105], ["C", 0.6667, 0.1667, 0.105], ["C", 0.8333, 0.5, 0.105], ["C", 0.0, 0.8333, 0.105], ["C", 0.0, 0.3333, 0.105], ["Si", 0.1667, 0.6667, 0.14], ["Si", 0.3333, 0.0, 0.14], ["Si", 0.1667, 0.1667, 0.14], ["Si", 0.3333, 0.5, 0.14], ["Si", 0.5, 0.8333, 0.14], ["Si", 0.5, 0.3333, 0.14], ["Si", 0.6667, 0.6667, 0.14], ["Si", 0.8333, 0.0, 0.14], ["Si", 0.6667, 0.1667, 0.14], ["Si", 0.8333, 0.5, 0.14], ["Si", 0.0, 0.8333, 0.14], ["Si", 0.0, 0.3333, 0.14], ["C", 1.0, 0.5, 0.1516], ["C", 0.1667, 0.8333, 0.1516], ["C", 0.0, 0.0, 0.1516], ["C", 0.1667, 0.3333, 0.1516], ["C", 0.3333, 0.6667, 0.1516], ["C", 0.3333, 0.1667, 0.1516], ["C", 0.5, 0.5, 0.1516], ["C", 0.6667, 0.8333, 0.1516], ["C", 0.5, 1.0, 0.1516], ["C", 0.6667, 0.3333, 0.1516], ["C", 0.8333, 0.6667, 0.1516], ["C", 0.8333, 0.1667, 0.1516], ["Si", 1.0, 0.5, 0.1867], ["Si", 0.1667, 0.8333, 0.1867], ["Si", 0.0, 0.0, 0.1867], ["Si", 0.1667, 0.3333, 0.1867], ["Si", 0.3333, 0.6667, 0.1867], ["Si", 0.3333, 0.1667, 0.1867], ["Si", 0.5, 0.5, 0.1867], ["Si", 0.6667, 0.8333, 0.1867], ["Si", 0.5, 1.0, 0.1867], ["Si", 0.6667, 0.3333, 0.1867], ["Si", 0.8333, 0.6667, 0.1867], ["Si", 0.8333, 0.1667, 0.1867], ["C", 0.1667, 0.6667, 0.1984], ["C", 0.3333, 0.0, 0.1984], ["C", 0.1667, 0.1667, 0.1984], ["C", 0.3333, 0.5, 0.1984], ["C", 0.5, 0.8333, 0.1984], ["C", 0.5, 0.3333, 0.1984], ["C", 0.6667, 0.6667, 0.1984], ["C", 0.8333, 0.0, 0.1984], ["C", 0.6667, 0.1667, 0.1984], ["C", 0.8333, 0.5, 0.1984], ["C", 0.0, 0.8333, 0.1984], ["C", 0.0, 0.3333, 0.1984], ["H", 0.1667, 0.6667, 0.2182], ["H", 0.3333, 0.0, 0.2182], ["H", 0.1667, 0.1667, 0.2182], ["H", 0.3333, 0.5, 0.2182], ["H", 0.5, 0.8333, 0.2182], ["H", 0.5, 0.3333, 0.2182], ["H", 0.6667, 0.6667, 0.2182], ["H", 0.8333, 0.0, 0.2182], ["H", 0.6667, 0.1667, 0.2182], ["H", 0.8333, 0.5, 0.2182], ["H", 0.0, 0.8333, 0.2182], ["H", 0.0, 0.3333, 0.2182], ["Ba", 0.6636, 0.5143, 0.7377], ["O", 0.6895, 0.3294, 0.5394], ["Ba", 0.7986, 0.3623, 0.9357], ["Ba", 0.8658, 0.8441, 0.5709], ["Ba", 0.3848, 0.4766, 0.6264], ["O", 0.157, 0.3036, 0.9695], ["Ba", 0.012, 0.5739, 0.5638], ["Lu", 0.6363, 0.6681, 0.6805], ["O", 0.4076, 0.292, 0.7458], ["Ba", 0.3812, 0.2737, 0.6958], ["O", 0.8358, 0.7275, 0.8368], ["O", 0.1727, 0.2878, 0.6615], ["Ba", 0.3775, 0.7276, 0.8721], ["O", 0.3366, 0.1922, 0.54], ["Ba", 0.9734, 0.6713, 0.8688], ["O", 0.4889, 0.9547, 0.6034], ["O", 0.0794, 0.0023, 0.7165], ["Ba", 0.7089, 0.1388, 0.5692], ["O", 0.3107, 0.7804, 0.7189], ["O", 0.7571, 0.1961, 0.6615], ["O", 0.9785, 0.5429, 0.6587], ["Ba", 0.5143, 0.8857, 0.9392], ["Lu", 0.7805, 0.3908, 0.6814], ["Ba", 0.6282, 0.676, 0.8119], ["O", 0.5553, 0.3322, 0.9168], ["O", 0.2888, 0.7734, 0.9111], ["O", 0.4583, 0.5435, 0.7067], ["Ba", 0.79, 0.2458, 0.739], ["Ba", 0.8284, 0.6147, 0.6263], ["O", 0.3475, 0.2374, 0.6031], ["O", 0.1517, 0.8088, 0.5386], ["O", 0.4789, 0.5167, 0.5386], ["Ba", 0.2176, 0.5267, 0.6884], ["O", 0.4846, 0.7866, 0.8228], ["O", 0.4963, 0.7284, 0.6604], ["O", 0.6796, 0.8503, 0.5401], ["O", 0.8816, 0.5144, 0.7149], ["Ba", 0.9746, 0.0976, 0.9411], ["O", 0.2073, 0.2432, 0.9162], ["O", 0.6487, 0.3384, 0.9701], ["O", 0.0617, 0.992, 0.9708], ["O", 0.0616, 0.0402, 0.7699], ["Ba", 0.401, 0.3457, 0.8863], ["Ba", 0.2476, 0.7614, 0.6275], ["Ba", 0.4547, 0.7211, 0.5681], ["Ba", 0.1106, 0.6231, 0.7473], ["O", 0.7793, 0.738, 0.7694], ["O", 0.4582, 0.5883, 0.9008], ["O", 0.8529, 0.6735, 0.9693], ["Ba", 0.1266, 0.0641, 0.6313], ["Ba", 0.4946, 0.974, 0.6859], ["Ba", 0.9655, 0.3355, 0.6266], ["Lu", 0.2853, 0.7119, 0.8064], ["Ba", 0.2798, 0.0231, 0.748], ["Ba", 0.2549, 0.4974, 0.9355], ["Ba", 0.536, 0.1826, 0.6285], ["O", 0.491, 0.9881, 0.5406], ["O", 0.8216, 0.1676, 0.9672], ["O", 0.9472, 0.1014, 0.5996], ["O", 0.4604, 0.015, 0.9701], ["O", 0.7699, 0.7542, 0.7128], ["O", 0.7758, 0.375, 0.5999], ["O", 0.2574, 0.6019, 0.5369], ["Ba", 0.9471, 0.1156, 0.69], ["O", 0.2127, 0.5292, 0.6015], ["Ba", 0.1422, 0.257, 0.5642], ["O", 0.7546, 0.0039, 0.7348], ["O", 0.4781, 0.4848, 0.9682], ["O", 0.049, 0.3405, 0.7222], ["O", 0.9068, 0.619, 0.9135], ["O", 0.8298, 0.6476, 0.5397], ["O", 0.1628, 0.6647, 0.8391], ["Ba", 0.5069, 0.7444, 0.7411], ["O", 0.6085, 0.2291, 0.7064], ["O", 0.8395, 0.8267, 0.6579], ["O", 0.3324, 0.6886, 0.9687], ["Ba", 0.3827, 0.2199, 0.9511], ["O", 0.676, 0.8329, 0.9667], ["Ba", 0.0068, 0.7764, 0.6897], ["Ba", 0.1965, 0.3134, 0.7584], ["Ba", 0.674, 0.6161, 0.9342], ["O", 0.0099, 0.5068, 0.9679], ["O", 0.0641, 0.7844, 0.599], ["Ba", 0.0987, 0.7553, 0.9449], ["Lu", 0.8904, 0.9157, 0.7433], ["O", 0.0225, 0.017, 0.5389], ["O", 0.2138, 0.8244, 0.7824], ["O", 0.3167, 0.999, 0.6567], ["O", 0.6431, 0.4748, 0.6679], ["O", 0.2848, 0.5796, 0.7756], ["Ba", 0.5735, 0.4167, 0.5697], ["Ba", 0.2969, 0.9935, 0.5702], ["O", 0.6241, 0.6634, 0.6014], ["Ba", 0.0189, 0.8591, 0.8033], ["Ba", 0.6885, 0.8991, 0.6278], ["O", 0.8989, 0.2118, 0.5374]]}, "definitions": "The barrier for holes is the channel's valence edge less the insulator's, and that for electrons is the insulator's conduction edge less the channel's. By our own rule, the glass's valence edge passes over one filled level for every 20 anions, which in oxides usually puts it 0.2 to 0.7 eV under the highest, and with nitrogen can put it further. Its conduction edge passes over up to as many empty levels that are spread over fewer than ten atoms.", "run_times": ["r²SCAN and HSE06 on the channel's crystal (8 atoms): 8 s on 16 vCPUs (Intel Xeon).", "melt, quench and vibrations of the glass with PET-MAD, 6 runs (90 atoms): 1,309 to 1,604 s each on 4 vCPUs (AMD EPYC).", "r²SCAN relaxation of the glass in the DFT code, 6 runs (90 atoms): 301 to 1,963 s each on 16 vCPUs (AMD EPYC, Intel Xeon).", "levels of the glass in the DFT code, once with HSE06 and twice with dielectric-dependent PBE0, 6 runs (90 atoms): 269 to 871 s each on 16 vCPUs (AMD EPYC, Intel Xeon).", "melt and quench of the insulator on the channel with PET-MAD, 10 runs (264 atoms): 1,181 to 5,324 s each on 16 vCPUs (AMD EPYC).", "r²SCAN relaxation of the stack in the DFT code, 10 runs (360 atoms): 387 to 1,243 s each on 16 vCPUs (AMD EPYC, Intel Xeon)."]}